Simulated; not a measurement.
{"subject": "Segregation of F as an interstitial to the metastable form of the coincidence interface of Si-terminated NiSi2(111) with N-terminated TiN(111)", "series": ["Guests as interstitials at the metastable form of the coincidence interface of Si-terminated NiSi2(111) with N-terminated TiN(111), in which the guest changes", "F as an interstitial at the interfaces of NiSi2 (fluorite), in which the other material or the faces that meet changes"], "method": "Plane-wave PAW r²SCAN in our DFT code, at a cutoff of 570 eV, with no spin–orbit coupling, zero-point energy or entropy. The periodic cell has 192 sites and one guest for every 0.88 nm² of the interface, 10.1 Å from its images. Its size is fixed, and its second interface, whose atoms are held, is 16.1 Å away across the NiSi2. The learned potential PET-MAD proposed forms at the interface from 66 starts. r²SCAN relaxed 6 of those forms, mostly the likeliest to be lowest. The perfect crystal, in a cell of 96 sites, was searched likewise. The potential also started the guest on the host's sites, with that atom pushed into a hole or onto the face, and in further holes. Forms that DFT found lower from those are included. Throughout, the perfect crystal included, the guest is an added atom. It may prefer another sort of site, which isn't compared here. A guest beside a vacancy wasn't tried, and a large one may lie lower there. Nor was it tried on the sites of the TiN or inside that, where it may lie lower. Relaxations ran to 0.015 eV/Å, looser than the program's default, on 4 k-points with a Gaussian smearing of 0.25 eV. Each energy is a single point on 27 k-points, at a smearing of 0.15 eV, with a search for lower electronic states, extrapolated to no smearing. In those the program solves a few k-points and interpolates to the rest, which isn't its default, and the search's trials take a coarser mesh. The other cells' meshes are about as dense. The other methods are such single points on r²SCAN's lowest structures, scaled to their own volume of NiSi2: PBEsol (510 eV, lengths × 1.0007) and RPBE (510 eV, lengths × 1.0174). Neighbours are an element's atoms up to 1.25 times as far as its nearest. A segregation energy is a form's energy less that of the guest's lowest form in the perfect crystal, so a negative one means that the interface binds it. Whether the guest would dissolve or precipitate isn't tested.", "known_errors": "In our tests on 6 cases at interfaces, twice the area moved the lowest segregation energy by 0.04 eV on average (8% of the mean size, and at most 0.11 eV), and the change in the work of separation by 0.07 eV on average (8% of the mean size, and at most 0.18 eV). Harder searches on other potentials found a form over 0.05 eV lower, in the bulk or at the interface, in none of 20 random cases, and on the faces in 4 of 20. None of those tests had a compound wire or SiO2. An added guest in a conducting compound has many forms. ", "lab_check": "Too few measurements could be compared to pass or fail our segregation energies at interfaces. Against the only one, a loosely measured enthalpy at Al's interface with Al₂O₃, r²SCAN bound the guest too weakly, by 57% of the measured size.", "clean_interface": {"method": "r²SCAN", "surface_cells_of_wire_and_partner": [7, 12], "angle_between_their_shortest_lattice_vectors_deg": 10.9, "wire_strain_percent": 0, "partner_principal_strains_percent": [-2.8, -2.8], "wire_thickness_A": 16.1, "partner_thickness_A": 8.8, "wire_atoms_in_a_full_layer": 21, "wire_atoms_added_at_the_interface": 3, "wires_outer_layers": [{"atoms": 4, "spacing_from_the_partners_first_layer_A": 0.84}, {"atoms": 20, "spacing_from_the_partners_first_layer_A": 2.89}], "pairs_across_the_interface": {"Ni-N": {"shortest_A": 2.85}, "Ni-Ti": {"shortest_A": 3.93}, "Si-N": {"shortest_A": 1.74, "within_2.18_A": {"pairs_per_nm2": 18.2, "mean_A": 1.81}}, "Si-Ti": {"shortest_A": 2.69, "within_3.25_A": {"pairs_per_nm2": 15.9, "mean_A": 2.83}}}, "a_layer_of_the_wire": "It has 3 planes, over which its values are means. The outermost plane is 1.34 Å from the partner's first layer.", "parted_face": "The faces keep the interface's own arrangement or number of atoms, so they aren't both perfect.", "work_of_adhesion_against_a_perfect_face_J_m2": 2.2, "work_of_parting_one_layer_within_the_wire_J_m2": 2.13, "found_by": "learned potentials' searches over translations and the number of the wire's formula units, with the lowest forms relaxed in r²SCAN. The orientation and termination were chosen, and the interface was kept sharp."}, "doubts": ["Some of these results are doubtful; see the notes after them."], "in_the_perfect_crystal": [{"form": "interstitial", "r²SCAN": {"nearest_site_of_the_clean_cell_A": 2.33, "guest_to_neighbours_A": {"Si": [2.35, 2.35, 2.35, 2.35, 2.35, 2.35, 2.35, 2.35], "Ni": [2.75, 2.75, 2.75, 2.75, 2.75, 2.76]}, "guest_Voronoi_volume_A3": 10.1, "largest_move_of_the_host_A": 0.06, "guest_Bader_charge_e": -0.89}}, {"form": "interstitial", "r²SCAN": {"nearest_site_of_the_clean_cell_A": 1.38, "guest_to_neighbours_A": {"Si": [1.78, 1.78], "Ni": [2.04, 2.53]}, "guest_Voronoi_volume_A3": 12.3, "largest_move_of_the_host_A": 0.53, "guest_Bader_charge_e": -1.0, "above_the_lowest_eV": 0.83}}], "at_the_interface": [{"form": "interstitial, 0.9 Å from the plane", "such_places_per_nm2": 1.14, "r²SCAN": {"nearest_site_of_the_clean_cell_A": 1.3, "guest_to_neighbours_A": {"Si": [1.65], "Ni": [1.98]}, "guest_Voronoi_volume_A3": 12.4, "largest_move_of_the_host_A": 0.48, "guest_Bader_charge_e": -0.89, "segregation_energy_eV": -2.06}}, {"form": "interstitial, 1.1 Å from the plane", "such_places_per_nm2": 1.14, "r²SCAN": {"nearest_site_of_the_clean_cell_A": 1.87, "guest_to_neighbours_A": {"Si": [1.76], "Ni": [2.03], "N": [2.36, 2.52, 2.64]}, "guest_Voronoi_volume_A3": 11.9, "largest_move_of_the_host_A": 0.29, "guest_Bader_charge_e": -0.89, "segregation_energy_eV": -1.99}}, {"form": "interstitial, 1.1 Å from the plane", "such_places_per_nm2": 1.14, "r²SCAN": {"nearest_site_of_the_clean_cell_A": 1.26, "guest_to_neighbours_A": {"Si": [1.62], "Ni": [2.03]}, "guest_Voronoi_volume_A3": 12.5, "largest_move_of_the_host_A": 0.8, "guest_Bader_charge_e": -0.92, "segregation_energy_eV": -1.94}}, {"form": "interstitial, 1.3 Å from the plane", "such_places_per_nm2": 1.14, "r²SCAN": {"nearest_site_of_the_clean_cell_A": 1.32, "guest_to_neighbours_A": {"Si": [1.63]}, "guest_Voronoi_volume_A3": 13.6, "largest_move_of_the_host_A": 1.6, "guest_Bader_charge_e": -0.93, "segregation_energy_eV": -1.92}}, {"form": "interstitial, 1.1 Å from the plane", "such_places_per_nm2": 1.14, "r²SCAN": {"nearest_site_of_the_clean_cell_A": 1.1, "guest_to_neighbours_A": {"Si": [1.65], "Ni": [2.01]}, "guest_Voronoi_volume_A3": 12.1, "largest_move_of_the_host_A": 0.64, "guest_Bader_charge_e": -0.9, "segregation_energy_eV": -1.87}}], "lowest_form": {"segregation_energy_eV": {"r²SCAN": -2.06, "PBEsol": -1.6, "RPBE": -1.84}, "agreement": "The methods agree on the sign. In r²SCAN, PBEsol and RPBE the interface binds the guest. They span 0.46 eV, or 22% of the largest.", "second_code": "On the same structures and the relaxations' k-points, VASP's r²SCAN differs from our DFT code's by +0.031 eV, or 1.5% of the value."}, "cohesion": {"method": "The cell is parted between its two materials by 13 Å of vacuum, with a dipole correction, and relaxed. The change in the work of separation is the guest's energy on the faces less that in its lowest form at the interface (Rice and Wang's measure), so a positive one strengthens it and a negative one embrittles it. This is ideal brittle parting, with no plasticity, and it matters only as far as the guest gathers there. r²SCAN relaxed 11 forms on the faces, all but one from the potential. The two materials stay joined at the cell's second interface.", "lab_check": "This sort missed its lab check, of the sign of a guest's effect on adhesion. With the guest in the lowest form that counted on either face, r²SCAN (in some cases r²SCAN+rVV10) had the right sign in 12 of 13 cases where it lowers a measured adhesion, and in 6 of 11 where it raises one (3 of 11 before we found values on oxides' faces unsound, and stopped counting them). With the guest kept on the wire's face those were 9 of 13 and 9 of 11. Most of the measurements are loose, and a bare face can be far more reactive than a real one.", "doubts": ["Some of these results are doubtful; see the notes after them."], "with_the_guest_on_the_face_of_the_wire": {"form": "added, 1.2 Å beyond the outermost plane of the face of NiSi2", "r²SCAN": {"guest_to_neighbours_A": {"Si": [1.6]}, "largest_move_of_the_host_A": 2.57, "guest_Bader_charge_e": -0.88, "change_in_work_function_eV": 0.29, "segregation_energy_eV": -4.4}, "change_in_work_of_separation_eV_per_guest": {"r²SCAN": -2.35, "PBEsol": -2.29, "RPBE": -2.25}, "at_this_coverage": {"r²SCAN": {"J_m2": -0.43, "percent_of_the_clean_work": -16.5}}, "agreement": "The methods agree on the sign. In r²SCAN, PBEsol and RPBE it lowers the work of separation of the interface. They span 0.10 eV, or 4% of the largest."}, "with_the_guest_on_the_face_of_the_other_material": {"form": "added, on an atom of Ti that has come out through the N layer of the face of TiN", "r²SCAN": {"guest_to_neighbours_A": {"Ti": [1.77]}, "largest_move_of_the_host_A": 1.81, "guest_Bader_charge_e": -0.63, "change_in_work_function_eV": 0.0, "segregation_energy_eV": -3.81}, "change_in_work_of_separation_eV_per_guest": {"r²SCAN": -1.75, "PBEsol": -1.22, "RPBE": -1.78}, "at_this_coverage": {"r²SCAN": {"J_m2": -0.32, "percent_of_the_clean_work": -12.3}}, "agreement": "The methods agree on the sign. In r²SCAN, PBEsol and RPBE it lowers the work of this parting, which isn't the easiest. They span 0.56 eV, or 31% of the largest."}, "notes_on_the_results": {"doubts": ["The clean NiSi2 parts more easily within itself, so this isn't where the joint would break, and its own atoms may also gain by staying on the other face.", "So its faces are metastable, and the value of a guest that disturbs them is unsure by up to about 1.4 eV."]}}, "structure": {"about": "The lowest form at the interface, relaxed in r²SCAN, in Å, from the guest outwards. The interface is normal to z.", "cell": [[9.52, 3.298, 0.0], [-7.616, 6.596, 0.0], [-0.098, -0.269, 24.873]], "atoms": "F 0.00 0.00 0.00; Si 0.29 1.62 -0.05; Ni 0.23 -1.40 -1.37; N 1.00 -1.11 1.80; N -0.03 1.80 1.65; Si -1.32 -0.04 -2.27; Ti -0.42 0.08 2.72; N -2.10 -0.46 1.79; Ni -1.38 2.24 -1.45; Si 2.11 -2.04 0.81; Si -1.30 -2.77 -0.17; Si 2.36 -0.19 -1.96; Ni 2.29 1.98 -1.22; Si -3.12 0.96 -0.96; Ni -3.01 -1.28 -1.33; N 2.90 1.16 1.67; Ni 2.39 -2.38 -1.26; N -1.08 -3.09 1.57; Si -3.46 -0.90 0.80; Si 0.57 -1.25 -3.58; Si 0.57 3.15 -2.12; Ti 2.43 -0.35 2.95; Ti 1.57 2.35 2.70; Ti 0.46 -2.66 2.86; Si 0.55 -3.58 -1.92; Si 4.04 0.15 0.71; Ti -1.37 2.88 2.68; N 3.63 -1.41 1.64; N -3.06 2.33 1.76; Ti -2.30 -2.13 2.89; N 1.17 0.72 4.04; N -0.74 -1.52 4.07; Ti -3.21 0.72 3.01; Si -1.32 2.12 -3.69; N 1.97 -3.65 1.64; N -1.62 1.24 4.06; Ni -1.32 -0.10 -4.52; Ni 4.43 -1.04 -1.23; N 1.94 4.02 1.54; Si 2.48 2.02 -3.50; Si -4.47 1.82 0.82; N -4.70 0.20 1.61; Si -3.20 -1.25 -3.60; Ni 2.47 -0.13 -4.39; Si -3.29 3.32 -1.97; N 2.12 -2.06 4.13; N 0.25 3.44 3.98; Si 0.61 0.97 -5.20; Ti 0.86 -0.97 5.30; Ni 0.62 3.16 -4.46; Ti 3.46 -3.10 3.01; Si -5.18 -0.38 -1.95; Ti -0.09 1.79 5.25; N -3.58 -0.97 4.15; Ti 4.34 1.84 2.95; Ni 0.58 -3.44 -4.40; Ni -5.20 1.79 -1.33; Ti -2.00 -0.43 5.34; Si 4.39 -1.17 -3.51; N 4.07 0.14 4.10; N 5.51 0.82 1.56; Si -1.31 -2.34 -5.16; N 3.08 2.92 4.08; N 0.21 -4.27 4.07; Si -1.32 -4.54 -3.59; Ti 2.78 1.28 5.30; Ti 5.35 -0.99 2.84; Si -3.26 0.99 -5.12; Si 2.47 -2.32 -5.14; Ti -1.06 -3.18 5.34; Ni -3.25 3.21 -4.38; N -4.54 1.81 4.15; Ti -2.90 2.34 5.34; N -0.40 0.17 6.53; Si -5.14 2.03 -3.58; Si 6.33 -0.16 -1.95; Si 6.31 -2.21 -0.26; Ti 3.75 -1.51 5.33; Ni -5.13 -0.19 -4.38; Ti 1.82 -3.71 5.36; Si 4.39 0.93 -5.15; Si -1.29 -0.13 -6.77; Ti 1.84 4.00 5.32; Ti -6.16 1.25 2.88; N 2.45 -0.40 6.48; N 6.50 -2.08 1.51; N 5.06 -2.61 4.09; N 0.49 -2.60 6.57; N 1.53 2.39 6.55; Si 2.50 -0.14 -6.69; Ti -4.85 0.17 5.37; N -2.31 -2.08 6.60; N -1.32 2.89 6.58; Si -7.28 0.78 -0.23; N -3.25 0.70 6.59; Si 0.62 3.16 -6.73; Si 0.60 -3.43 -6.70; Ni 0.63 0.97 -7.53; Ni 6.31 -0.13 -4.42; Ti 5.64 0.70 5.35; Ti 1.28 0.74 7.69; Ni -1.30 -2.34 -7.50; Ti -0.77 -1.42 7.84; N 6.90 -0.46 4.06; N 3.40 -3.17 6.55; Si -3.23 3.18 -6.69; N 4.38 1.79 6.55; Ti -1.61 1.27 7.82; Ni -3.22 0.98 -7.42; Ti 2.04 -1.98 7.72; Ni 2.49 -2.32 -7.50; Si 0.59 -1.23 -8.26; Ni 8.18 -1.37 -1.36; Si -5.12 -0.16 -6.68; Si 6.30 -2.32 -5.14; N 5.35 -1.01 6.57; Si -1.31 2.05 -8.22; Ti 0.29 3.40 7.88; Ti -3.57 -1.02 7.84; Ti 4.02 0.02 7.70; Ti 6.59 -2.07 5.31; Ti 8.16 -1.55 2.67; Si -7.00 0.96 -5.14; Ni 4.41 0.94 -7.50; Si 2.53 2.08 -8.26; Si -3.21 -1.21 -8.22; Ti 0.25 -4.18 7.91; Ti 3.18 2.89 7.85; N 0.84 -0.82 8.87; N -6.13 1.26 6.61; N 0.04 1.71 9.01; Si 6.32 -0.14 -6.71; Ti -4.58 1.82 7.83; N -2.06 -0.31 9.09; N 2.89 1.20 8.87; Si 4.42 -1.25 -8.25; Si -1.29 -4.53 -8.24; N -1.09 -3.07 8.94; Ti 4.94 -2.69 7.84; N 3.63 -1.59 8.88; N -2.98 2.24 9.09; N 1.83 -3.55 9.04; Si -5.09 2.07 -8.23; Si 0.65 0.96 -9.84; Ni 6.32 -2.35 -7.47; Si -1.30 -2.33 -9.81; Si 0.54 0.41 10.18; N -4.73 0.16 9.10; Ni -6.99 0.97 -7.48; Si -3.19 0.97 -9.75; Si 2.52 -2.32 -9.82; Ti 6.83 -0.43 7.91; Si -3.25 0.70 9.97; N 5.48 0.62 9.04; N 8.17 -1.51 6.63; Ni 0.59 -1.22 -10.58; Si -1.27 4.24 -9.80; Ni -1.30 2.02 -10.52; Si 4.43 0.95 -9.82; Si 2.73 -2.47 10.19; Si 4.10 0.86 10.18; Si -1.26 -2.72 10.62; Ni -3.20 -1.19 -10.52; Ni 2.57 2.10 -10.57; Ni -1.41 -0.45 11.15; N 6.54 -2.15 8.94; Si -1.31 -0.15 -11.42; Ni 4.45 -1.28 -10.57; Si 2.54 -0.13 -11.30; Ni 2.46 -0.40 11.37; Si 0.61 3.12 -11.26; N -7.61 0.70 8.94; Ni 0.47 2.87 11.42; Si 0.68 -3.43 -11.28; Ni -5.04 2.07 -10.53; Ni -3.18 2.86 11.16; Ni 0.63 -3.76 11.39; Si 0.58 -1.54 11.91; Si -6.96 0.98 -9.81; Si -1.36 1.71 12.00; Si -3.14 3.14 -11.42; Si 2.42 1.79 11.92; Ni -5.17 -0.33 11.16; Si -5.07 -0.09 -11.42; Si -3.32 -1.45 12.00; Si 6.33 -2.47 10.62; Si 4.38 -1.47 11.92; Si -7.21 0.67 10.61; Si 6.31 -0.09 -11.28; Ni 6.28 -0.31 11.40; Si -5.08 1.82 12.00; Ni 8.25 -1.24 -10.57; Si 8.17 -1.50 11.97"}, "notes_on_the_results": {"doubts": ["The clean interface is only metastable. "]}, "run_times": ["relaxations with the learned potential PET-MAD, which propose the guest's sites, 4 runs (96 to 192 atoms): 256 to 574 s each on 16 vCPUs (AMD EPYC).", "r²SCAN relaxation in our DFT code, 17 runs (96 to 193 atoms): 101 to 1,860 s each on 8 vCPUs (AMD EPYC, Intel Xeon).", "r²SCAN single point, with a search for lower electronic states, in our DFT code, 3 runs (96 to 97 atoms): 470 to 655 s each on 8 vCPUs (AMD EPYC).", "PBEsol stresses of the perfect crystal, for its lattice, in our DFT code (3 atoms): 6 s on 16 vCPUs (AMD EPYC).", "PBEsol single point, with a search for lower electronic states, in our DFT code, 2 runs (96 to 97 atoms): 281 to 307 s each on 8 vCPUs (AMD EPYC).", "RPBE stresses of the perfect crystal, for its lattice, in our DFT code (3 atoms): 6 s on 16 vCPUs (AMD EPYC).", "RPBE single point, with a search for lower electronic states, in our DFT code, 2 runs (96 to 97 atoms): 262 to 328 s each on 8 vCPUs (AMD EPYC).", "r²SCAN single point, with a search for lower electronic states, in our DFT code, 6 runs (192 to 193 atoms): 933 to 2,872 s each on 16 vCPUs (AMD EPYC, Intel Xeon).", "PBEsol single point, with a search for lower electronic states, in our DFT code, 6 runs (192 to 193 atoms): 30 to 48 s each on one H100.", "RPBE single point, with a search for lower electronic states, in our DFT code, 6 runs (192 to 193 atoms): 29 to 42 s each on one H100.", "r²SCAN relaxation in our DFT code, 17 runs (192 to 193 atoms): 16 to 29 s each on one H100.", "r²SCAN relaxation in our DFT code, 4 runs (192 to 193 atoms): 349 to 1,249 s each on 16 vCPUs (AMD EPYC).", "r²SCAN single point, with a search for lower electronic states, in our DFT code, 4 runs (192 to 193 atoms): 84 to 94 s each on one H100."]}